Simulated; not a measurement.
{"formula": "HfZrCu3", "space_group": "Cmcm", "property": "orbital make-up of the electronic states", "method": {"name": "r²SCAN, with Löwdin's projections of the states", "program": "our DFT code", "known_error": "In our tests on 61 crystals, our DFT code and VASP agreed within 0.05 eV on a centre and 1 point on a share nine times in ten, but another choice of orbitals often changes a share by 10 to 60% of itself, and typically moves a centre by 0.1 eV, or by 0.3 for an early metal's d and 0.7 for a metal's p."}, "notes": ["Our DFT code projects the states on free atoms' orbitals, made orthogonal by Löwdin's method, and our own script averages over energy, so counts and shares are approximate.", "A shell's centre is the mean energy of the middle 80% of its filled states, over all its element's atoms, and its marks are the means around their 10% and 90% points. Its count includes its share of the bonds, so a formally empty shell has one too.", "Energies are from the Fermi level, and states are counted down to −12 eV, or −17 for Hf 5d and Zr 4d. A shell may have gaps between its marks, so its centre is a mean and needn't be a level. Weight in a distant band can pull a mark far out, and the centre too.", "Densities of states are of both spins, and are converged to about 5%, except beside narrow peaks and in dips. Those at the Fermi level are averaged over about 0.1 eV, so beside a steep edge they take in its tail.", "The rest of the states lies in shells that aren't named, such as most elements' outer s, or in no orbital, as between the atoms. Most metals' empty p shells aren't projected on, so their neighbours' counts and shares take in part of that weight.", "These states are calculated without spin–orbit coupling, which would split Hf 5d."], "caution": "The crystal's structure or ground state is in some doubt; see the notes after the results.", "structure": {"cell": {"a": 3.02, "b": 25.102, "c": 4.195}, "sites": [["Hf", "4c", 0, 0.2104, 0.25], ["Zr", "4c", 0, 0.9267, 0.25], ["Cu", "4c", 0, 0.3257, 0.25], ["Cu", "4c", 0, 0.524, 0.25], ["Cu", "4c", 0, 0.6203, 0.25]], "relaxed_in": "r²SCAN", "starting_structure": "a calculated one from the Alexandria database"}, "values": {"filled_shells": {"Hf 5d": {"electrons_per_atom": 3.2, "centre_eV": -2.19, "lower_mark_eV": -4.8, "upper_mark_eV": -0.3}, "Zr 4d": {"electrons_per_atom": 3.3, "centre_eV": -2.17, "lower_mark_eV": -4.9, "upper_mark_eV": -0.3}, "Cu 3d": {"electrons_per_atom": 9.7, "centre_eV": -3.48, "lower_mark_eV": -4.4, "upper_mark_eV": -2.4}}, "states_at_the_fermi_level_per_eV_per_atom": 0.65, "mean_states_per_eV_per_atom_in_ranges_from_the_fermi_level": {"−1.5 to 0 eV": 0.64, "−0.3 to 0 eV": 0.65, "0 to 0.3 eV": 0.7, "0 to 1.5 eV": 0.71}, "shares_at_the_fermi_level_percent": {"Hf 5d": 35, "Zr 4d": 34, "Cu 3d": 11, "the rest": 21}, "states_at_the_fermi_level_per_eV_per_atom_of_its_element": {"Hf 5d": 1.14, "Zr 4d": 1.09, "Cu 3d": 0.12}}, "ground_state": {"method": "r²SCAN", "program": "our DFT code", "energy_above_hull_meV_per_atom": 61, "magnetic_order": "ferromagnetic", "kind_of_order_is_decided_in_this_method": false}, "notes_on_the_results": {"notes": ["Within 1.5 eV of the Fermi level the density of states, per eV and atom and averaged over about 0.1 eV, is highest (0.94) at +0.80 eV. Within 1.5 eV of the Fermi level it is lowest (0.32) at the upper end of that range.", "The remaining notes are on the crystal's structure and ground state.", "The magnetic order is undecided, since the lowest states are too close to rank with confidence. DFT often gives a metal weak moments that the real one lacks, so this one's may not be real."]}, "run_times": {"this_property": ["Our DFT code, r²SCAN single point with density of states (10 atoms, 1,296 k-points, 7,744-point k-mesh for the density of states, spin-polarised): 3.1 min on 16 vCPUs (AMD EPYC)."]}}